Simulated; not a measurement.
{"formula": "SnI2", "space_group": "C2/m", "property": "one free layer's structure and bands, and the energy to peel it off the crystal", "method": {"name": "r²SCAN+rVV10, with HSE06 for the gap that is marked so", "program": "dft", "known_error": "In our tests its exfoliation energies lay within the wide scatter of measurements for three crystals and 35% under the one measurement for a fourth, the gaps of 11 monolayers were on average a fifth narrower than tunnelling spectra give on a substrate (which itself narrows them), and the ionisation energies of three dichalcogenides were within 0.15 eV of the usual values on a substrate, so that with the narrow gaps their affinities came out 0.4 to 0.6 eV too large, while wide-gap BN's ionisation energy was 1.5 eV too small. Those tests were all without HSE06."}, "notes": ["Energies are for each Å² that the layer has in the crystal.", "The layer's other figures leave out spin–orbit coupling.", "The layer was relaxed with about 14 Å of vacuum between its images, keeping its symmetry, and wasn't tested for distortions or unstable vibrations. Its cell is converged to about 0.3% by its stress, with any steps made between relaxations in fixed cells.", "The space group and the ground state are the bulk crystal's, as are the sizes of the errors in the later notes, though their warnings about the method hold for the layer too.", "The remaining notes are on the crystal's structure and ground state.", "The gap of a halide in r²SCAN+rVV10 is typically 25 to 35% too narrow, by our tests.", "With spin–orbit coupling a gap in r²SCAN+rVV10 is usually too narrow, so it needn't be nearer the real one than the gap without."], "caution": "Some of these results are doubtful; see the notes after them.", "values": {"exfoliation_energy_meV_per_Å2": null, "exfoliation_energy_without_relaxing_the_layer_meV_per_Å2": 24.9, "layer_band_gap_eV": null, "layer_spacing_in_the_crystal_Å": 5.86, "shortest_contact_between_layers_Å": 3.72}, "structure": {"free_layer": {"layer_group_in_its_standard_setting": "p-3m1", "cell": {"a": 4.472, "b": 4.472, "gamma": 120.0}, "columns": ["element", "x", "y", "height_Å"], "atoms": [["Sn", 0.0, 0.0, 0.0], ["I", 0.3333, 0.6667, -1.868], ["I", 0.6667, 0.3333, 1.868]], "relaxed_in": "r²SCAN+rVV10"}, "bulk_crystal": {"cell": {"a": 14.224, "b": 4.447, "c": 10.924, "beta": 92.15}, "sites": [["Sn", "2a", 0, 0, 0], ["Sn", "4i", 0.267, 0, 0.308], ["I", "4i", 0.0787, 0, 0.7308], ["I", "4i", 0.3528, 0, 0.9224], ["I", "4i", 0.3604, 0, 0.5609]], "relaxed_in": "r²SCAN+rVV10", "starting_structure": "a calculated one from the Materials Project"}}, "ground_state": {"method": "r²SCAN+rVV10", "program": "dft", "energy_above_hull_meV_per_atom": 0, "magnetic_order": "none"}, "notes_on_the_results": {"notes": ["As the free layer relaxes it breaks or forms bonds (I–Sn goes from 4.43 to 3.18 Å), so it's no longer the crystal's layer. So the relaxed layer's figures are unreliable, and none is given as a value. Its structure is given as its runs left it.", "The layer changes its shape when it's freed, with atoms moving by up to 1.2 Å.", "Where the edges lie is less sure than the gap, since other valleys may come close.", "In HSE06, by the DFT code, at the same positions and without spin–orbit coupling, the layer's gap is 2.70 eV, indirect by 0.37 eV. The crystal's gap in HSE06 is 2.17 eV.", "In the DFT code's r²SCAN+rVV10, the layer's gap is 2.19 eV with spin–orbit coupling and 2.36 eV without.", "The shortest contact between the crystal's layers is Sn–I, which may be partly a chemical bond, unlike those in the van der Waals crystals of our tests."]}, "run_times": {"this_property": ["r²SCAN+rVV10 single point, 18 runs: from 5 s (3 atoms, 25 k-points, cell with vacuum) to 20 s (9 atoms, 50 k-points) on 4 vCPUs (AMD EPYC), summing to 4.4 min.", "r²SCAN+rVV10 relaxation in a fixed cell, 10 runs (9 atoms, 10 k-points, cell with vacuum): from 8 s (4 steps) to 19 s (9 steps) on 16 vCPUs (AMD EPYC), summing to 2.2 min.", "r²SCAN+rVV10 single point with band energies, 6 runs (3 atoms, 25 k-points, cell with vacuum): from 7 s (bands at 27 k-points) to 14 s (bands at 50 k-points) on 4 vCPUs (AMD EPYC), summing to 54 s.", "HSE06 single point with band energies, 2 runs: 13 s (3 atoms, 36 k-points, bands at 2 k-points, cell with vacuum) and 40 s (9 atoms, 30 k-points, bands at 7 k-points) on 16 vCPUs (AMD EPYC).", "r²SCAN+rVV10+SOC single point with band energies (3 atoms, 36 k-points, bands at 10 k-points, cell with vacuum): 13 s on 4 vCPUs (AMD EPYC).", "r²SCAN+rVV10+SOC single point with band energies (3 atoms, 36 k-points, with a search for the band edges over many further k-points, cell with vacuum): 5 s on 16 vCPUs (AMD EPYC).", "Together these used 73 vCPU-minutes."]}}